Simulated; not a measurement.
{"formula": "GeO2", "space_group": "P4_2/mnm", "property": "point defect", "of": {"defect": "Si on Ge's site"}, "method": {"name": "HSE06 supercell at one k-point, with the atoms relaxed from where r²SCAN left them after a search in PBEsol, and corrected for its size, with r²SCAN's changes of energy in a larger supercell of 234 atoms", "program": "VASP 6.6.1, with our DFT code for the band gap and the permittivities, and pydefect 0.10.1 for the correction", "known_error": "This sort of defect wasn't checked systematically, but donors' levels deeper than 0.1 eV were 0.3 eV from measured ones on average, and anion vacancies' 0.5 eV; it binds localised holes less deeply than our study in r²SCAN, by up to 2 eV in the widest gaps; those tests had no larger supercell and no relaxation in the hybrid."}, "notes": ["Charges from +2 to −2 were calculated, in a supercell of 96 atoms whose images lie 10.5 Å apart. There, at one mean-value k-point, away from Γ, VASP relaxed 18 defect structures with PBEsol, and then, with r²SCAN, the best at each charge that the defect held. A relaxation stops, often at its first step in the second functional, once it is predicted to gain under 4 meV more in the first or 8 meV in the second, and that gain is counted. One that runs out of steps may have up to 50 meV left. The size correction (after Kumagai and Oba) uses a static permittivity of 10.4 to 14.1 by axis.", "An electron that might trap itself beside it wasn't sought. Only the nearest neighbours are listed, so longer bonds may be left out.", "The remaining notes are on the crystal's structure and ground state.", "The gap in r²SCAN is typically 20 to 30% too narrow, by our tests."], "caution": "Some of these results are doubtful; see the notes after them.", "structure": {"cell": {"a": 4.411, "c": 2.87}, "sites": [["Ge", "2a", 0, 0, 0], ["O", "4f", 0.306, 0.306, 0]], "relaxed_in": "r²SCAN", "starting_structure": "a measured one from the Crystallography Open Database"}, "values": {"host_band_gap_eV": 3.76, "stable_charges": [0], "transition_levels": []}, "ground_state": {"method": "r²SCAN", "program": "our DFT code", "energy_above_hull_meV_per_atom": 0, "magnetic_order": "none"}, "notes_on_the_results": {"notes": ["VASP then relaxed the perfect cell and three of the defect's structures in HSE06, on the same lattice. The perfect cell's atoms hardly moved. The valence-band top is the perfect cell's highest level, moved by r²SCAN's step from its k-point to the true top. The gap of 3.76 eV is HSE06's by our DFT code on r²SCAN's structure, plus the 0.02 eV by which relaxing widened it at the cell's k-point.", "With r²SCAN, VASP also relaxed the states that are stable or nearly so in a larger supercell, of 234 atoms whose images lie 13.5 Å apart, and corrected them likewise. That changed their energies by −0.03 eV at +1 and −0.02 eV at 0. HSE06 wasn't run in that cell, and its energies at those charges are given the same changes.", "The defect is neutral at every Fermi level, with no level found in the gap. No positive state was found to be stable in the gap (though the crossing (+1/0) lies only 0.13 eV inside the valence band). No negative state was found to be stable in the gap.", "Counting from the valence-band top, the study from r²SCAN's energies, in HSE06's gap of 3.74 eV on r²SCAN's structure, has (+1/0) at 0.22 eV. That study's energy at a charge of +1 isn't plain r²SCAN's, whose self-interaction tends to spread a carrier. The trapped hole's energy is taken from its orbital, as calculated in the same structure without that carrier.", "At a charge of 0, it has 6 O at 1.79 to 1.85 Å, where Ge had 6 O at 1.87 to 1.91 Å.", "The defect's own relaxation in HSE06 gained 0.05 eV at +2, 0.02 eV at +1 and 0.00 eV at 0.", "HSE06 often makes so wide a gap too narrow, by a few tenths of an eV or, in the widest, by over 2 eV, so levels may lie further from one edge or both than is given, and one just inside the true gap may be missed."]}, "run_times": {"this_property": ["Our DFT code, r²SCAN single point (6 atoms, 160 k-points): 4 s on 4 vCPUs (AMD EPYC).", "Our DFT code, HSE06 single point (6 atoms, 200 k-points): 10 s on 16 vCPUs (AMD EPYC).", "Our DFT code, r²SCAN single point with band energies (6 atoms, 490 k-points, bands at 4 k-points): 6 s on 4 vCPUs (AMD EPYC).", "Our DFT code, r²SCAN DFPT Γ-point phonons, permittivity and Born charges with their ground state (6 atoms, 250 k-points, 250-point k-mesh for the density and further k-points of its own for the field's response): 24 s on 4 vCPUs (AMD EPYC).", "pydefect, finite-size charge corrections, 26 runs: 2 to 5 s each on 4 vCPUs (AMD EPYC), summing to 71 s.", "Its runs, timed or not, include those on the perfect crystal, and the semilocal search for the defect's structures."]}}